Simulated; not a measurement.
{"formula": "NaNiIO6", "space_group": "P312", "property": "lattice thermal conductivity", "of": {"temperature_K": 300}, "method": {"name": "the phonons' Boltzmann equation with three-phonon, four-phonon and isotope scattering, and wave-like tunnelling between branches, on forces from r²SCAN", "program": "The DFT code, phono3py 4.13 and FourPhonon 1.3, with our own scripts for the force constants", "known_error": "In our test of r²SCAN near 300 K on 44 crystals that are bonded in three dimensions, it lay typically 13% above single crystals' measured values and 50% above polycrystals', and one in ten was off by a factor of 2."}, "notes": ["The conductivity is a mean over directions, for the perfect lattice as it is at 0 K, whether or not that survives to this temperature.", "The force constants were fitted to the forces in 158 randomly displaced supercells, with Born charges found by perturbation theory with r²SCAN.", "The strongest bonds set the cubic forces' share, which says little of a loosely held atom.", "The carriers' medians are weighted by the heat that each mode carries, and that of the free path needn't be the product of the other two. These medians follow whichever modes still carry the heat, so more scattering can raise them.", "The carriers' speed along a direction is only its part that way, and the figures that name no direction are of the mean.", "Branches are counted from the lowest at each wavevector.", "The phonons' mesh has 1,089 wavevectors, and a listed mode's share of the heat is that of all its equivalent wavevectors together. The modes nearest Γ also stand for the longer waves that the mesh misses, so their shares, and those of the lowest frequencies, depend on the mesh.", "Tunnelling between branches is in the conductivity, and is left out of the shares of the heat and of the medians.", "The grains' walls are taken to scatter every phonon. The values by axis within one grain include tunnelling.", "The crystal is taken as perfectly ordered, and any mixing of its elements on one kind of site, as in a solid solution, would usually lower the conductivity, and greatly if their masses differ widely.", "Wavevectors q are in the reciprocal axes of the conventional cell.", "The values leave out spin–orbit coupling.", "The remaining notes are on the crystal's structure and ground state.", "The gap in r²SCAN is typically 20 to 30% too narrow, by our tests."], "values": {"conductivity_W_per_m_K": 13, "conductivity_by_axis_W_per_m_K": {"a": 19, "b": 19, "c": 1.6}, "isotopically_pure_conductivity_W_per_m_K": 13, "conductivity_in_100_nm_grains_W_per_m_K": 8.6, "conductivity_by_axis_within_one_100_nm_grain_W_per_m_K": {"a": 12, "b": 12, "c": 1.2}, "frequency_below_which_heat_is_carried_in_100_nm_grains_cm-1": {"50%": 97, "90%": 248}, "percent_of_heat_by_the_lowest_three_branches_in_100_nm_grains": 83, "lattice_thermal_diffusivity_mm2_per_s": 5.3, "isochoric_heat_capacity_MJ_per_m3_K": 2.43, "heat_carriers": {"median_free_path_nm": 39, "median_speed_km_per_s": 3.5, "median_lifetime_ps": 12, "percent_of_heat_capacity_that_carries_half_the_heat": 2.6}, "heat_carriers_along_the_best_direction": {"median_speed_km_per_s": 3.1, "median_lifetime_ps": 12, "percent_of_heat_capacity_that_carries_half_the_heat": 1.4}, "heat_carriers_along_the_worst_direction": {"median_speed_km_per_s": 1.4, "median_lifetime_ps": 13, "percent_of_heat_capacity_that_carries_half_the_heat": 0.53}, "frequency_below_which_heat_is_carried_cm-1": {"50%": 91, "90%": 191}, "percent_of_heat_by_frequency_cm-1": {"0 to 50": 8, "50 to 100": 56, "100 to 150": 24, "150 to 200": 3, "200 to 250": 3, "250 to 300": 2, "over 300": 5}, "percent_of_heat_by_branch": {"1": 17, "2": 32, "3": 39, "4": 0, "5": 1, "6": 1, "7 to 27": 9}, "modes_that_carry_the_most_heat": [{"branch": 3, "at": "q = (1/11, 0, 0)", "equivalent_wavevectors": 6, "frequency_cm-1": 50, "speed_km_per_s": 7.0, "lifetime_ps": 45, "percent_of_heat": 6.3}, {"branch": 3, "at": "q = (1/11, 0, 1/9)", "equivalent_wavevectors": 12, "frequency_cm-1": 53, "speed_km_per_s": 6.6, "lifetime_ps": 14, "percent_of_heat": 3.1}, {"branch": 3, "at": "q = (2/11, 0, 1/9)", "equivalent_wavevectors": 12, "frequency_cm-1": 100, "speed_km_per_s": 6.5, "lifetime_ps": 16, "percent_of_heat": 2.6}, {"branch": 3, "at": "q = (1/11, 1/11, 0)", "equivalent_wavevectors": 6, "frequency_cm-1": 85, "speed_km_per_s": 6.5, "lifetime_ps": 24, "percent_of_heat": 2.1}, {"branch": 2, "at": "q = (1/11, 1/11, 1/9)", "equivalent_wavevectors": 6, "frequency_cm-1": 50, "speed_km_per_s": 3.7, "lifetime_ps": 72, "percent_of_heat": 2.0}, {"branch": 3, "at": "q = (2/11, −1/11, 1/9)", "equivalent_wavevectors": 6, "frequency_cm-1": 83, "speed_km_per_s": 6.0, "lifetime_ps": 27, "percent_of_heat": 2.0}, {"branch": 3, "at": "q = (2/11, 0, 0)", "equivalent_wavevectors": 6, "frequency_cm-1": 99, "speed_km_per_s": 6.7, "lifetime_ps": 20, "percent_of_heat": 1.8}, {"branch": 3, "at": "q = (2/11, 0, 2/9)", "equivalent_wavevectors": 12, "frequency_cm-1": 101, "speed_km_per_s": 6.1, "lifetime_ps": 12, "percent_of_heat": 1.6}], "heat_capacity_weighted_anharmonic_linewidth_percent_of_frequency": 1.0, "cubic_forces_at_classical_thermal_displacements_percent_of_harmonic": 13, "four_phonon_percent_of_heat_carrying_phonons_scattering": 11, "tunnelling_percent_of_conductivity": 1}, "structure": {"cell": {"a": 4.935, "c": 5.189}, "sites": [["Na", "1a", 0, 0, 0], ["Ni", "1d", "1/3", "2/3", 0.5], ["I", "1f", "2/3", "1/3", 0.5], ["O", "6l", 0.003, 0.3737, 0.7019]], "relaxed_in": "r²SCAN", "starting_structure": "a calculated one from the Materials Project"}, "ground_state": {"method": "r²SCAN", "program": "dft", "energy_above_hull_meV_per_atom": 0, "magnetic_order": "none"}, "notes_on_the_results": {"notes": ["The conductivity would be 14% higher without four-phonon scattering, and unchanged in the relaxation-time approximation.", "Our own correction for the longest sound waves, which phono3py's mesh samples poorly, gives 7% of the conductivity.", "By the fitted force constants, the lowest optical mode at Γ is 163 cm⁻¹, moving the atoms mostly perpendicular to c, with 92% of its kinetic energy on Na; and the lowest mode of the waves that double the cell, at A, is 45 cm⁻¹, moving the atoms mostly perpendicular to c, with 46% of its kinetic energy on I, 34% on O and 21% on Ni. A mode can be low because its atoms are heavy, so these shares needn't show which atom is held most loosely.", "A separate calculation of its harmonic spectrum, by frozen waves, found no imaginary mode at its own wavevectors."]}, "run_times": {"this_property": ["Drawing of randomly displaced supercells: 2 s on 4 vCPUs (AMD EPYC).", "r²SCAN single point, 76 runs: from 9 s (45 atoms, 12 k-points) to 26 s (45 atoms, 36 k-points) on 16 vCPUs (AMD EPYC), summing to 16 min.", "r²SCAN single point, 86 runs: from 11 s (27 atoms, 16 k-points) to 28 s (36 atoms, 18 k-points) on 4 vCPUs (AMD EPYC), summing to 30 min.", "r²SCAN DFPT permittivity and Born charges with their ground state (9 atoms, 150 k-points, further k-points of its own for the field's response): 13 s on 16 vCPUs (AMD EPYC).", "phono3py and FourPhonon, phonon Boltzmann transport with three-phonon scattering and randomly sampled four-phonon processes, after a fit of force constants to given forces (9 atoms, 1,089 three-phonon q-points): 4.0 min on 16 vCPUs (Intel Xeon).", "Together these used 7.4 vCPU-hours."]}}